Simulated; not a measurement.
{"formula": "Ti3AuAl2", "space_group": "P4/mmm", "property": "electric field gradients and quadrupole couplings", "method": {"name": "r²SCAN", "program": "dft", "known_error": "These runs use the DFT code's usual PAW data, as the ground state did."}, "notes": ["The gradients are for atoms at rest. Vzz is the tensor's principal value of largest size. A coupling is the size of eQVzz/h, for the isotope's tabulated quadrupole moment Q (Stone, IAEA, INDC(NDS)-0833, 2021). A site's number counts its element's sites in the structure's order.", "Spin–orbit coupling is left out, which can move the gradients at and beside Au. In our tests it moved some heavy elements' by next to nothing, and Bi's in Bi₂Se₃ by over half.", "The gradients are those of the magnetic state, whose order, uneven filling of the orbitals or slight distortion can give a site a gradient or an asymmetry that the structure's symmetry forbids. Where it makes a site's atoms differ, the largest is given. An NQR line leaves out the hyperfine field of that order, which would split it.", "The remaining notes are on the crystal's structure and ground state.", "r²SCAN can give a metal moments that are too large, or that the real one lacks, and can choose the wrong order."], "caution": "Some of these results are doubtful; see the notes after them.", "structure": {"cell": {"a": 2.847, "c": 12.128}, "sites": [["Ti", "1a", 0, 0, 0], ["Ti", "2g", 0, 0, 0.3317], ["Au", "1d", 0.5, 0.5, 0.5], ["Al", "2h", 0.5, 0.5, 0.1657]], "relaxed_in": "r²SCAN", "starting_structure": "a calculated one from the Alexandria database"}, "values": {"sites": {"Ti1": {"Vzz_1e21_V_per_m2": 2.96, "asymmetry": 0.0, "isotope": "49Ti", "quadrupole_coupling_size_MHz": 17.7, "highest_NQR_line_MHz": 3.79}, "Ti2": {"Vzz_1e21_V_per_m2": 1.18, "asymmetry": 0.0, "isotope": "49Ti", "quadrupole_coupling_size_MHz": 7.06, "highest_NQR_line_MHz": 1.51}, "Au": {"Vzz_1e21_V_per_m2": -20.6, "asymmetry": 0.0, "Vzz_axis": "along c", "isotope": "197Au", "quadrupole_coupling_size_MHz": 273, "highest_NQR_line_MHz": 137}, "Al": {"Vzz_1e21_V_per_m2": -2.57, "asymmetry": 0.0, "isotope": "27Al", "quadrupole_coupling_size_MHz": 9.1, "highest_NQR_line_MHz": 2.73}}}, "ground_state": {"method": "r²SCAN", "program": "dft", "energy_above_hull_meV_per_atom": 55, "magnetic_order": "antiferromagnetic"}, "notes_on_the_results": {"notes": ["By Löwdin's projections in the DFT code, Au's d orbitals hold 9.58 electrons, and dxy + dx²−y² − (dxz + dyz)/2 − dz² is +0.03, with z along the axis of Vzz. These counts move charge from anions to cations, so they compare only between sites with like neighbours, and to about 0.03 electron. A positive imbalance makes Vzz more positive, but uneven p orbitals, which aren't counted, often outweigh it.", "The gradient at Au is less sure than the known error says. Those of linear gold(I) were 11 to 38% too small, and those of square-planar gold(III) up to 1.9 mm/s off, most of all where the measured one is near zero.", "At Ti1, Ti2 and Al, a coarser mesh of k-points may change the gradient by up to a quarter, or by 0.04 × 10²¹ V/m² where it is small.", "The remaining notes are on the crystal's structure and ground state.", "The crystal lies 55 meV per atom above another structure of this formula, one from OQMD in space group Cmmm."]}, "run_times": {"this_property": ["r²SCAN single point with electric field gradients (12 atoms, 968 k-points, spin-polarised): 8.1 min on 4 vCPUs (Intel Xeon).", "r²SCAN single point with electric field gradients on a coarser k-mesh as a check (12 atoms, 450 k-points, spin-polarised): 3.5 min on 4 vCPUs (Intel Xeon).", "r²SCAN single point, 2 runs (12 atoms, 576 k-points, spin-polarised): 25 to 60 s each on 16 vCPUs (Intel Xeon).", "Together these used 69 vCPU-minutes."]}}